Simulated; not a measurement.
{"formula": "Fe4S5", "space_group": "P4/n", "property": "orbital make-up of the electronic states", "method": {"name": "r²SCAN+rVV10, with Löwdin's projections of the states", "program": "our DFT code", "known_error": "In our tests on 61 crystals, our DFT code and VASP agreed within 0.05 eV on a centre and 1 point on a share nine times in ten, but another choice of orbitals often changes a share by 10 to 60% of itself, and typically moves a centre by 0.1 eV, or by 0.3 for an early metal's d and 0.7 for a metal's p."}, "notes": ["Our DFT code projects the states on free atoms' orbitals, made orthogonal by Löwdin's method, and our own script averages over energy, so counts and shares are approximate.", "A shell's centre is the mean energy of the middle 80% of its filled states, over all its element's atoms, and its marks are the means around their 10% and 90% points. Its count includes its share of the bonds, so a formally empty shell has one too.", "Energies are from the valence-band top, and states are counted down to −12 eV, or −17 for S 3p. A shell may have gaps between its marks, so its centre is a mean and needn't be a level. Weight in a distant band can pull a mark far out, and the centre too.", "The shares of the highest filled and the lowest empty state are means over any states that are degenerate with them. Those within 0.3 eV can differ, since a flatter band nearby can outweigh that state.", "The rest of the states lies in shells that aren't named, such as most elements' outer s, or in no orbital, as between the atoms. Most metals' empty p shells aren't projected on, so their neighbours' counts and shares take in part of that weight.", "The remaining notes are on the crystal's structure and ground state.", "r²SCAN's large moments can open a gap in a chalcogenide or pnictide of Fe, Co or Ni that is really a metal, as FeSe is, though a real gap may also be over twice as wide.", "r²SCAN+rVV10 can choose the wrong magnetic order, or give one to a crystal that really has none."], "caution": "The crystal's structure or ground state is in some doubt; see the notes after the results.", "structure": {"origin_choice": 2, "cell": {"a": 8.296, "c": 5.254}, "sites": [["Fe", "8g", 0.0406, 0.1562, 0.0148], ["S", "2c", 0.25, 0.25, 0.7689], ["S", "8g", 0.0449, 0.6356, 0.7435]], "relaxed_in": "r²SCAN+rVV10", "starting_structure": "a calculated one from the Alexandria database"}, "values": {"filled_shells": {"Fe 3d": {"electrons_per_atom": 6.4, "centre_eV": -3.21, "lower_mark_eV": -5.1, "upper_mark_eV": -0.7}, "S 3p": {"electrons_per_atom": 4.7, "centre_eV": -3.29, "lower_mark_eV": -5.3, "upper_mark_eV": -0.9}}, "shares_within_0.3_eV_of_the_valence_band_top_percent": {"Fe 3d": 69, "S 3p": 26, "the rest": 4}, "shares_within_0.3_eV_of_the_conduction_band_bottom_percent": {"Fe 3d": 82, "S 3p": 12, "the rest": 5}, "shares_of_the_highest_filled_state_percent": {"S 3p": 53, "Fe 3d": 44, "the rest": 3}, "shares_of_the_lowest_empty_state_percent": {"Fe 3d": 88, "S 3p": 6, "the rest": 6}}, "ground_state": {"method": "r²SCAN+rVV10", "program": "our DFT code", "energy_above_hull_meV_per_atom": 7, "magnetic_order": "antiferromagnetic"}, "notes_on_the_results": {"notes": ["The remaining notes are on the crystal's structure and ground state.", "Only estimates put some other structures of this formula higher, so one may still be lower. They rest on stored DFT results in our DFT code's r²SCAN, shifted by a fit to the scale of our DFT code's r²SCAN+rVV10. Only the shift depends on structures that a learned potential relaxed.", "In its magnetic order, a distortion strains the crystal by up to 1.6% and shifts atoms by up to 0.05 Å, which is averaged out in the structure that is given."]}, "run_times": {"this_property": ["Our DFT code, r²SCAN+rVV10 single point with density of states (36 atoms, 48 k-points, 294-point k-mesh for the density of states, spin-polarised): 5.7 min on 16 vCPUs (AMD EPYC)."]}}